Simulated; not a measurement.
{"formula": "SiP", "space_group": "R3m", "property": "band gap", "method": {"name": "HSE06, without phonons or spin–orbit coupling, but for the values that name the coupling", "program": "dft", "known_error": "In our tests on 27 semiconductors to which it gave under 1 eV, HSE06 missed the measured gap by 0.2 eV on average."}, "notes": ["HSE06's band edges were sought on its k-mesh, at points where the ground state's bands lie at or near their edges, and where its own levels pointed to a narrower gap. So a place that symmetry doesn't fix is usually taken from those bands, and is only rough.", "Coordinates of k are in the reciprocal axes of the conventional cell."], "structure": {"cell": {"a": 3.514, "c": 23.07}, "sites": [["Si", "3a", 0, 0, 0], ["Si", "3a", 0, 0, 0.1024], ["P", "3a", 0, 0, 0.29], ["P", "3a", 0, 0, 0.4791]], "relaxed_in": "r²SCAN+rVV10", "starting_structure": "a calculated one from the Alexandria database"}, "values": {"band_gap_eV": 0.88, "gap_type": "indirect", "valence_top_at": "zone-boundary point k = (0, 0, 1.5)", "conduction_bottom_at": "zone-boundary point k = (0.5, 0, 0.5)", "least_direct_gap_eV": 2.68, "least_direct_gap_at": "near k = (0, 0.18, 1.39)", "band_gap_with_spin_orbit_eV": 0.88}, "measured": ["Measured on SiP (Cmc21): band gap 1.71 eV."], "ground_state": {"method": "r²SCAN+rVV10", "program": "dft", "energy_above_hull_meV_per_atom": 0, "band_gap_eV": 0.49, "magnetic_order": "none"}, "notes_on_the_results": {"notes": ["Spin–orbit coupling doesn't change the gap in r²SCAN on this structure, and so is taken not to change HSE06's."]}, "run_times": {"this_property": ["HSE06 single point with band energies (4 atoms, 256 k-points, bands at 3 k-points): 15 s on 16 vCPUs (AMD EPYC).", "r²SCAN single point, 2 runs (4 atoms): 4 s (121 k-points) and 7 s (578 k-points) on 4 vCPUs (AMD EPYC).", "r²SCAN single point with band energies, 3 runs (4 atoms, 338 k-points): from 6 s (bands at 30 k-points) to 10 s (bands at 157 k-points) on 4 vCPUs (AMD EPYC), summing to 22 s.", "r²SCAN+SOC single point with band energies (4 atoms, 242 k-points, with a search for the band edges over many further k-points): 9 s on 16 vCPUs (AMD EPYC).", "Together these used 8.6 vCPU-minutes.", "Of these, the runs added for a study of the band edges with spin–orbit coupling (methods run: r²SCAN, r²SCAN+SOC) used 4.6 vCPU-minutes.", "A calculation may also rest on runs that weren't added for it."]}}